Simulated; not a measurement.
{"formula": "MgSnAsP", "space_group": "I2_12_12_1", "property": "point defect", "of": {"defect": "P on As's site"}, "method": {"name": "HSE06 supercell at one k-point, with the atoms held where r²SCAN+rVV10 left them after a search in PBEsol, and corrected for its size", "program": "VASP 6.6.1, with our DFT code for the band gap and the permittivities, and pydefect 0.10.1 for the correction", "known_error": "This sort of defect wasn't checked systematically, but donors' levels deeper than 0.1 eV were 0.3 eV from measured ones on average, and anion vacancies' 0.5 eV."}, "notes": ["Charges from +2 to −2 were calculated, in a supercell of 48 atoms whose images lie 11.1 Å apart. There, at one mean-value k-point, away from Γ, VASP relaxed 15 defect structures with PBEsol, and then, with r²SCAN+rVV10, the best at each charge that the defect held. A relaxation stops, often at its first step in the second functional, once it is predicted to gain under 4 meV more in the first or 8 meV in the second, and that gain is counted. One that runs out of steps may have up to 50 meV left. The size correction (after Kumagai and Oba) uses a static permittivity of 10.9 to 11.8 by axis.", "An electron that might trap itself beside it wasn't sought. Only the nearest neighbours are listed, so longer bonds may be left out.", "The remaining notes are on the crystal's structure and ground state.", "The gap in r²SCAN+rVV10 is typically 20 to 30% too narrow, by our tests."], "values": {"host_band_gap_eV": 1.71, "stable_charges": [0], "transition_levels": []}, "structure": {"cell": {"a": 5.934, "b": 6.011, "c": 11.674}, "sites": [["Mg", "4c", 0, 0.25, 0.1169], ["Sn", "4c", 0, 0.25, 0.6235], ["As", "4a", 0.7562, 0, 0.25], ["P", "4b", 0.25, 0.9916, 0]], "relaxed_in": "r²SCAN+rVV10", "starting_structure": "a calculated one from the Open Quantum Materials Database"}, "ground_state": {"method": "r²SCAN+rVV10", "program": "our DFT code", "energy_above_hull_meV_per_atom": 3, "magnetic_order": "none"}, "notes_on_the_results": {"notes": ["VASP then ran HSE06 on one of the defect's structures and on the perfect cell, with the atoms held. Those are the states that were stable in r²SCAN or might become so, and the hybrid hasn't tested any other charge. The valence-band top is the perfect cell's highest level, moved by r²SCAN's step from its k-point to the true top, and the gap of 1.7 eV is HSE06's by our DFT code. These values leave out spin–orbit coupling, which narrows the ground state's gap by 0.04 eV.", "The defect is neutral at every Fermi level, with no level found in the gap. No positive state was found to be stable in the gap. No negative state was found to be stable in the gap.", "Counting from the valence-band top, the study from r²SCAN+rVV10's energies, in the same gap, has no level in the gap.", "At a charge of 0, it has 2 Sn at 2.53 Å and 2 Mg at 2.54 Å, where As had 2 Mg at 2.60 Å and 2 Sn at 2.60 Å."]}, "run_times": {"this_property": ["Our DFT code, r²SCAN single point, 2 runs (8 atoms): 4 s (48 k-points) and 14 s (200 k-points) on 4 vCPUs.", "Our DFT code, r²SCAN single point with band energies, 3 runs (8 atoms): from 5 s (5×5×5 k-mesh, bands at 4 k-points) to 22 s (48 k-points, bands at 76 k-points) on 4 vCPUs, summing to 41 s.", "Our DFT code, HSE06 single point with band energies (8 atoms, 75 k-points, bands at 3 k-points): 69 s on 16 vCPUs (AMD EPYC).", "Our DFT code, r²SCAN DFPT Γ-point phonons, permittivity and Born charges with their ground state (8 atoms, 135 k-points, 540-point k-mesh for the density and further k-points of its own for the field's response): 82 s on 16 vCPUs (AMD EPYC).", "pydefect, finite-size charge corrections, 16 runs: 2 to 3 s each on 4 vCPUs, summing to 42 s.", "Its runs, timed or not, include those on the perfect crystal, and the semilocal search for the defect's structures."]}}